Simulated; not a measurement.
{"formula": "Pt9In2Sb", "space_group": "P4/mmm", "property": "Bader charges", "method": {"name": "r²SCAN, with Bader's analysis of the density", "program": "our DFT code", "known_error": "In our tests on over 100 crystals, our DFT code's and VASP's mean charges of an element differed by 0.01 e in the median, and by about 0.3 e at most, in perchlorates, where our DFT code's match a calculation with all the electrons."}, "notes": ["A Bader charge is not an oxidation state: in a salt it's usually smaller, and in an alloy it also counts how the atoms share the space.", "Our own script averages the atoms' charges, and gives any maximum of the density on a bond between two like atoms of a non-metal or metalloid to those atoms.", "Electrons between the atoms, as in an electride, count as an atom's unless the density has a maximum there.", "The values leave out spin–orbit coupling."], "values": {"mean_charges_e": {"Pt": -0.37, "In": 1.14, "Sb": 1.1}, "mean_basin_volumes_Å3": {"Pt": 17.2, "In": 12.8, "Sb": 14.8}}, "structure": {"cell": {"a": 4.023, "c": 12.075}, "sites": [["Pt", "1a", 0, 0, 0], ["Pt", "2e", 0, 0.5, 0.5], ["Pt", "2g", 0, 0, 0.3331], ["Pt", "4i", 0, 0.5, 0.1673], ["In", "2h", 0.5, 0.5, 0.3369], ["Sb", "1c", 0.5, 0.5, 0]], "relaxed_in": "r²SCAN", "starting_structure": "a calculated one from the Alexandria database"}, "ground_state": {"method": "r²SCAN", "program": "our DFT code", "energy_above_hull_meV_per_atom": 16, "magnetic_order": "none"}, "run_times": {"this_property": ["Our DFT code, r²SCAN single point with Bader charges (12 atoms, 432 k-points): 30 s on 4 vCPUs (AMD EPYC)."]}}